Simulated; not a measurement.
{"formula": "Lu2Ti4O11", "space_group": "C2/c", "property": "point defect", "of": {"defect": "interstitial Lu"}, "method": {"name": "HSE06 supercell at one k-point, with the atoms held where r²SCAN left them after a search in PBEsol, and corrected for its size", "program": "VASP 6.6.1, with our DFT code for the band gap and the permittivities, and pydefect 0.10.1 for the correction"}, "notes": ["Charges from +3 to −1 were calculated, in a supercell of 102 atoms whose images lie 10.0 Å apart. There, at one mean-value k-point, away from Γ, VASP relaxed 17 defect structures with PBEsol, and then, with r²SCAN, the best at each charge that the defect held. A relaxation stops, often at its first step in the second functional, once it is predicted to gain under 4 meV more in the first or 8 meV in the second, and that gain is counted. One that runs out of steps may have up to 50 meV left. The size correction (after Kumagai and Oba) uses a static permittivity of 18 to 47 by axis.", "In such a compound of Ti, HSE06's gap may be too wide as well as too narrow, and the levels' depths err with it.", "The remaining notes are on the crystal's structure and ground state.", "In a wide-gap oxide of Ti, V, Nb, Ta, Mo or W, the gap in r²SCAN is typically 0 to 15% below the measured edge of absorption, by our tests."], "caution": "Some of these results are doubtful; see the notes after them.", "values": {"host_band_gap_eV": 4.81, "stable_charges": null, "transition_levels": [{"charges": "+3/+2", "above_valence_band_eV": 3.8, "below_conduction_band_eV": 1.01}, {"charges": "+2/+1", "above_valence_band_eV": null, "below_conduction_band_eV": null}, {"charges": "+1/0", "above_valence_band_eV": null, "below_conduction_band_eV": null}]}, "structure": {"cell": {"a": 13.235, "b": 4.991, "c": 12.79, "beta": 111.08}, "sites": [["Lu", "8f", 0.1883, -0.0021, 0.1156], ["Ti", "8f", 0.0319, 0.4815, 0.4031], ["Ti", "8f", 0.1118, 0.0161, 0.8236], ["O", "4e", 0, 0.6819, 0.25], ["O", "8f", 0.0427, 0.1607, 0.1681], ["O", "8f", 0.0763, 0.3504, 0.5551], ["O", "8f", 0.1275, 0.2024, 0.9545], ["O", "8f", 0.1641, 0.3103, 0.39], ["O", "8f", 0.2202, 0.1539, 0.7885]], "relaxed_in": "r²SCAN", "starting_structure": "a guess, made by putting other elements into another crystal's structure, and relaxing or resizing it with learned potentials"}, "ground_state": {"method": "r²SCAN", "program": "our DFT code", "energy_above_hull_meV_per_atom": 5, "magnetic_order": "none"}, "notes_on_the_results": {"notes": ["VASP then ran HSE06 on five of the defect's structures and on the perfect cell, with the atoms held. Those are the states that were stable in r²SCAN or might become so, and the hybrid hasn't tested any other charge. The valence-band top is the perfect cell's highest level, moved by r²SCAN's step from its k-point to the true top, and the gap of 4.8 eV is HSE06's by our DFT code.", "As the Fermi level rises through the gap, the defect's charge seems to go from +3 to +2, then +1, then 0. (+3/+2) lies 3.80 eV above the valence-band top and 1.01 eV below the conduction-band bottom. (+2/+1) isn't settled: at a charge of +1, a further electron may well be held like the one before it, but this method can't show by how much. Whatever that state's energy, the charges +2 and 0 cross 4.68 eV above the valence-band top and 0.13 eV below the conduction-band bottom. (+1/0) isn't settled: at a charge of +1, a further electron may well be held like the one before it, but this method can't show by how much. The charge of 0 may not be stable at all, since the state at a charge of +1 may lie lower. No negative state was found to be stable in the gap.", "Counting from the valence-band top, the study from r²SCAN's energies, in the same gap, has (+3/+2) at 3.69 eV; (+2/+1) not settled; (+1/0) not settled. Not all of that study's levels are settled.", "At a charge of +3, it has 6 O at 2.09 to 2.37 Å, and one Ti atom has moved 2.2 Å away from it. At a charge of +2, with one unpaired electron and 83% of the atoms' spin on two Ti, it has 6 O at 2.08 to 2.37 Å, and one Ti atom has moved 2.4 Å away from it. At a charge of 0, with three unpaired electrons and 85% of the atoms' spin on four Ti, it has 6 O at 2.09 to 2.27 Å.", "At a charge of 0, HSE06 leaves a force of 0.8 eV/Å, net of any in the perfect cell, on an atom, so that state might gain up to some tenths of an eV by relaxing.", "These further numbers aren't settled. By HSE06's own states, at +3, +2, +1 and 0, (+2/+1) lies 0.99 eV inside the conduction band.", "Each charge's spin was chosen at a k-point that splits degenerate levels, and in PBEsol unless another came close there, so a higher one may be the true one. Only its likeliest places were calculated, so a lower one may have been missed. At a charge of +3 and +2 it has pushed one Ti so far that it may have taken that atom's site, and left that atom as the interstitial. The two may then cost less apart. Only the nearest neighbours are listed, so longer bonds may be left out."], "on_the_method": {"known_error": "This sort of defect wasn't checked systematically, but donors' levels deeper than 0.1 eV were 0.3 eV from measured ones on average, and anion vacancies' 0.5 eV."}}, "run_times": {"this_property": ["Our DFT code, r²SCAN single point (34 atoms, 30 k-points): 36 s on 4 vCPUs (Intel Xeon).", "Our DFT code, HSE06 single point with band energies (34 atoms, 25 k-points, bands at 5 k-points): 3.6 min on 16 vCPUs (AMD EPYC).", "Our DFT code, r²SCAN single point with band energies (34 atoms, 54 k-points, bands at 4 k-points): 7 s on 16 vCPUs (AMD EPYC).", "Our DFT code, r²SCAN DFPT Γ-point phonons, permittivity and Born charges with their ground state (34 atoms, 30 k-points, further k-points of its own for the field's response): 2.1 min on 16 vCPUs (AMD EPYC).", "pydefect, finite-size charge corrections, 30 runs: 2 to 7 s each on 4 vCPUs, summing to 87 s.", "Its runs, timed or not, include those on the perfect crystal, and the semilocal search for the defect's structures."]}}